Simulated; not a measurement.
{"formula": "Fr2RbCuF6", "space_group": "Fm-3m", "property": "relaxed structure and formation energy", "method": {"name": "r²SCAN", "program": "dft", "known_error": "On oxides and halides in our tests, it missed measured formation enthalpies by 0.07 eV per atom and volumes by 1% on average."}, "notes": ["A learned potential took the relaxation's first steps, and DFT finished it. No distortion of lower symmetry was looked for, except any that an order of spins or orbitals brings, so the crystal may be unstable against one.", "The values with spin–orbit coupling rest on a further run, with no atom moved and the spins started along c. All the others leave it out.", "The hull is built from a list of measured and predicted phases of these elements, in the same method. Most of those were relaxed by a learned potential and then loosely by DFT, which in a few left the potential's cell as it was.", "The formation energy is relative to bcc Fr (a calculated form, as the solid has never been made), bcc Rb, fcc Cu and F₂ molecules.", "Our list of phases has no other structure of this formula, so none was compared.", "Nearly all the compounds of Fr from which the hull is built are copies of like elements' compounds, so a missing competing phase is likelier than usual.", "Francium has no stable isotope, so this crystal is radioactive.", "Its gap is called direct or indirect in the zone of the magnetic cell, which is twice as large as the crystal's primitive cell and folds its bands.", "r²SCAN can choose the wrong magnetic order, or give one to a crystal that really has none."], "caution": "Some of these results are doubtful; see the notes after them.", "values": {"formation_energy_eV_per_atom": -2.547, "energy_above_hull_meV_per_atom": 0, "band_gap_eV": 2.33, "gap_is_direct": true, "least_direct_gap_eV": 2.33, "density_g_per_cm3": 6.03, "volume_Å3_per_atom": 19.52, "magnetic_order": "antiferromagnetic", "kind_of_order_is_decided_in_this_method": true, "net_moment_μB_per_formula_unit": 0.0, "formation_energy_with_spin_orbit_eV_per_atom": -2.547, "band_gap_with_spin_orbit_eV": 2.32, "dimensions_of_bonding": 3, "is_polar": false, "nearest_neighbours_Å": {"Cu–F": 1.9, "Rb–F": 2.7, "Fr–F": 3.28}, "neighbours": {"Fr": "12 F at 3.28 Å [distorted FrF₁₂ cuboctahedron]", "Rb": "6 F at 2.70 Å [RbF₆ octahedron]", "Cu": "6 F at 1.90 Å [CuF₆ octahedron]", "F": "1 Cu at 1.90 Å, 1 Rb at 2.70 Å and 4 Fr at 3.28 Å"}, "shortest_distances_of_other_pairs_Å": {"Fr–Rb": 3.99, "Fr–Cu": 3.99}, "lowest_mixture_of_other_formulas": [{"formula": "Fr3CuF6", "space_group": "P-1", "share_of_atoms": 0.667, "formation_energy_eV_per_atom": -2.495, "structure_is_by_analogy": true}, {"formula": "Rb3CuF6", "space_group": "I4/m", "share_of_atoms": 0.333, "formation_energy_eV_per_atom": -2.548, "structure_is_from": "Alexandria"}], "energy_above_that_mixture_meV_per_atom": -34}, "structure": {"cell": {"a": 9.208}, "sites": [["Fr", "8c", 0.25, 0.25, 0.25], ["Rb", "4a", 0, 0, 0], ["Cu", "4b", 0.5, 0.5, 0.5], ["F", "24e", 0.2933, 0, 0]], "relaxed_in": "r²SCAN", "before_relaxation": {"source": "a guess, made by putting other elements into another crystal's structure, with its cell estimated from like compounds, by learned potentials and a fit to DFT's volumes", "space_group": "Fm-3m", "cell": {"a": 9.248}, "sites": [["Fr", "8c", 0.25, 0.25, 0.25], ["Rb", "4a", 0, 0, 0], ["Cu", "4b", 0.5, 0.5, 0.5], ["F", "24e", 0.2901, 0, 0]]}}, "notes_on_the_results": {"notes": ["The relaxed crystal is itself among the listed phases, one built by analogy with a form of Cs₂RbCuF₆.", "Without a U, the gap in r²SCAN of a compound with moments on an open d shell can be several times too narrow."]}, "run_times": {"relaxation_and_ground_state": ["The learned potential PET-MAD, first guess at the structure, which DFT may not use (10 atoms): 12 s on 4 vCPUs (AMD EPYC).", "r²SCAN single point, 6 runs: from 5 s (10 atoms, 4×4×4 k-mesh, spin-polarised, light settings) to 42 s (20 atoms, 32 k-points, spin-polarised, light settings) on 4 vCPUs, summing to 2.0 min.", "r²SCAN single point (20 atoms, 108 k-points, spin-polarised): 25 s on 16 vCPUs (Intel Xeon).", "r²SCAN relaxation (10 atoms, 4×4×4 k-mesh, spin-polarised, 5 steps): 84 s on 4 vCPUs (Intel Xeon).", "r²SCAN single point with band energies, 2 runs (20 atoms, 108 k-points, spin-polarised): 19 s (bands at 47 k-points) and 20 s (bands at 40 k-points) on 16 vCPUs (AMD EPYC).", "r²SCAN single point with band energies (20 atoms, 25 k-points, bands at 9 k-points, spin-polarised): 75 s on 4 vCPUs (Intel Xeon).", "r²SCAN+SOC single point with band energies (20 atoms, 25 k-points, bands at 9 k-points): 2.5 min on 16 vCPUs (Intel Xeon).", "Together these used 76 vCPU-minutes."]}}